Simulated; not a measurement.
{"molecule": "Rh(acac)3", "what": "The cross section and rate for the ionisation of tris(acetylacetonato)rhodium by electrons, with its polarisability, in the gas", "formula": "C15H21O6Rh", "ligands": {"acac": "acetylacetonato"}, "about": "Each species is calculated as one molecule in vacuum, in its lowest form found. Molecules are chosen to fill series, and some have never been made.", "series": ["The ions of M(acac)3, in the gas", "The ions of RhX3, in the gas", "The ions of Rh(acac)ₙ, in the gas"], "method": {"structure": "The lowest form found of the neutral, a singlet, from starts that the learned potential OrbMol-v2 proposed. It was relaxed in ωB97X-D3(BJ), in PySCF.", "cross_section": "The binary-encounter-Bethe (BEB) model of Kim and Rudd (Phys. Rev. A 50, 3954), a formula with no fitted constant, on the binding and kinetic energies of Hartree–Fock orbitals from PySCF 2.15.1. Those are in def2-TZVP. The level with the largest share (73%) of the orbital that ωB97X-D3(BJ)'s ion lacks is moved to ωB97M-V's vertical ionisation energy, as is any that lies above that, and the others keep Hartree–Fock's energies, which are often too deep. The rates depend strongly on those levels, so they're rougher than the peak. It's the total over all the ions that a collision gives, but leaves out excitation followed by autoionisation. Orbitals of like energies are listed together. Atoms beyond Ne have that basis uncontracted, and SBKJC core potentials, after Huo and Kim (Chem. Phys. Lett. 319, 576). Ionisation from those cores is left out.", "on_G₀W₀'s_levels": "The same sum, on ωB97X-D3(BJ)'s orbitals in that basis, with their binding energies from PySCF's G₀W₀ (density-fitted, by analytic continuation), and with no level moved. Each estimates a band of the photoelectron spectrum, without spin–orbit coupling, though beyond about 20 eV a real band often breaks up into satellites. Levels that DFT puts deeper than 40 eV only keep DFT's energies, and are marked so. A level's make-up is Löwdin's, in the free atoms' orbitals.", "dipole_and_polarisability": "ωB97M-V without its VV10 term, in PySCF, with all electrons in x2c-TZVPPall and diffuse functions. The polarisability is the electronic part alone, from the dipole in small static fields."}, "checks_against_measurements": ["On 1 measured peak cross section of a transition metal's compound, BEB on Hartree–Fock's levels is off by 0.30 Å² (2.0%), but that is too few to judge. BEB on G₀W₀'s levels is off by 9.7%.", "The rates, and the cross sections away from the peak, aren't checked.", "On 23 measured first photoelectron bands of transition metals' compounds (mostly closed shells), G₀W₀ is off by a mean of 0.25 eV (2.6%) and at most 0.7 eV, which passes the limit of 5% that was set beforehand. Their deeper levels aren't checked.", "On 16 measured polarisabilities (of hydrides, halides, three metallocenes and OsO4), ωB97M-V is off by a mean of 0.31 Å³ (3.6%), which passes the limit of 6% that was set beforehand, as do its trends. It had no case like this one, so this counts as unchecked."], "vertical_ionisation_energy_eV": {"ωB97M-V": 7.8, "PBE0-D3(BJ)": 7.32, "r²SCAN-D4": 6.94, "B2GP-PLYP-D3(BJ)": 7.91}, "Hartree–Fock_orbitals_[binding_eV,kinetic_eV,electrons]": [[8.8, 40.8, 4, "moved to the ionisation energy"], [9.0, 38.4, 2], [11.2, 60.2, 2], [11.7, 62.6, 4], [11.7, 76.1, 2], [12.1, 66.9, 4], [12.9, 57.0, 6], [13.6, 49.1, 4], [13.8, 43.5, 2], [14.3, 46.0, 4], [14.7, 33.7, 6], [14.7, 44.9, 2], [15.1, 31.5, 6], [15.4, 37.4, 6], [15.9, 32.4, 4], [16.2, 40.1, 4], [16.2, 47.7, 4], [16.4, 35.8, 2], [16.8, 37.2, 4], [18.0, 38.6, 6], [18.6, 49.7, 6], [19.8, 54.4, 4], [20.5, 51.2, 2], [21.8, 47.4, 6], [25.8, 37.6, 6], [27.3, 40.1, 6], [28.7, 44.5, 6], [37.3, 70.5, 12], [66.1, 65.6, 6], [103.8, 43.6, 2], [306.4, 435.9, 30], [559.0, 794.4, 12]], "BEB_cross_section_Å²": {"8 eV": 0.0778, "10 eV": 1.07, "12 eV": 2.25, "15 eV": 5.22, "20 eV": 14.0, "30 eV": 28.5, "50 eV": 42.1, "70 eV": 45.9, "100 eV": 45.9, "200 eV": 37.9, "500 eV": 23.0, "1000 eV": 14.1}, "its_peak": {"eV": 84, "Å²": 46.4}, "BEB_rate_coefficient_for_Maxwellian_electrons_m³_per_s": {"kT = 2 eV": {"value": 1.4e-15, "with_the_methods'_highest_and_lowest_ionisation_energies": [1.3e-15, 2.1e-15]}, "kT = 3 eV": {"value": 9e-15, "with_the_methods'_highest_and_lowest_ionisation_energies": [8.7e-15, 1.1e-14]}, "kT = 5 eV": {"value": 5.4e-14, "with_the_methods'_highest_and_lowest_ionisation_energies": [5.3e-14, 6.1e-14]}, "kT = 10 eV": {"value": 2.9e-13, "with_the_methods'_highest_and_lowest_ionisation_energies": [2.9e-13, 3.1e-13]}}, "on_G₀W₀'s_levels": {"G₀W₀_levels_[binding_eV,kinetic_eV,electrons,make-up]": [[7.9, 54.9, 4, "45% C 2p, 37% O 2p"], [8.4, 44.1, 2, "60% C 2p, 37% O 2p"], [8.5, 78.5, 2, "68% Rh 4d"], [9.1, 66.8, 4, "47% Rh 4d, 25% C 2p"], [9.5, 63.2, 2, "67% O 2p, 28% C 2p"], [10.1, 63.1, 4, "53% O 2p, 27% C 2p"], [11.1, 58.4, 6, "52% O 2p, 26% C 2p"], [12.0, 49.7, 4, "50% O 2p, 32% C 2p"], [12.4, 42.9, 2, "43% C 2p, 35% O 2p"], [12.8, 45.2, 4, "42% C 2p, 32% O 2p"], [12.8, 45.8, 2, "36% O 2p, 31% C 2p"], [13.5, 35.6, 6, "53% C 2p, 31% H 1s"], [13.9, 37.4, 6, "51% C 2p, 28% H 1s"], [14.0, 33.6, 6, "52% C 2p, 31% H 1s"], [14.3, 46.2, 6, "50% C 2p, 35% O 2p"], [14.7, 32.6, 8, "56% C 2p"], [15.0, 34.1, 4, "56% C 2p, 24% O 2p"], [15.9, 36.7, 6, "55% C 2p"], [16.3, 50.4, 6, "43% O 2p, 36% C 2p"], [17.2, 54.8, 4, "40% O 2p, 21% C 2p"], [17.9, 51.6, 2, "50% O 2p"], [19.0, 47.9, 6, "37% C 2p, 27% C 2s"], [22.3, 38.7, 6, "44% C 2s, 30% C 2p"], [23.7, 41.1, 6, "48% C 2s, 22% C 2p"], [24.3, 45.4, 6, "54% C 2s, 22% C 2p"], [31.2, 71.1, 12, "57% O 2s"], [57.5, 65.6, 6, "99% Rh 4p", "DFT's"], [90.9, 44.0, 2, "98% Rh 4s", "DFT's"], [280.3, 435.4, 30, "99% C 1s", "DFT's"], [522.9, 793.8, 12, "100% O 1s", "DFT's"]], "BEB_cross_section_Å²": {"8 eV": 0.0316, "10 eV": 1.32, "12 eV": 3.6, "15 eV": 8.71, "20 eV": 20.5, "30 eV": 37.6, "50 eV": 52.4, "70 eV": 56.0, "100 eV": 55.3, "200 eV": 44.9, "500 eV": 26.9, "1000 eV": 16.4}, "its_peak": {"eV": 78, "Å²": 56.3}, "BEB_rate_coefficient_for_Maxwellian_electrons_m³_per_s": {"kT = 2 eV": 2e-15, "kT = 3 eV": 1.3e-14, "kT = 5 eV": 7.8e-14, "kT = 10 eV": 3.9e-13}, "agreement": "Its first level, at 7.89 eV, is 1% above ωB97M-V's vertical ionisation energy without its spin–orbit shift. Its peak is 21% above that on Hartree–Fock's levels, and its rate at kT = 3 eV is 49% above theirs."}, "in_ωB97M-V": {"dipole_moment_D": 0.01, "mean_polarisability_Å³": 37.6}, "atoms_in_ωB97X-D3(BJ)_Å": "Rh 0.000 0.000 0.000; C 1.435 -0.499 3.978; C 1.245 -0.731 2.497; O 0.428 0.071 1.948; C 1.958 -1.767 1.868; C 1.903 -2.108 0.505; C 2.737 -3.262 -0.001; O 1.206 -1.541 -0.392; H 0.455 -0.552 4.477; H 1.826 0.519 4.130; H 2.120 -1.226 4.433; H 2.617 -2.363 2.498; H 2.066 -4.026 -0.422; H 3.383 -2.906 -0.818; H 3.355 -3.711 0.787; C -3.562 -2.126 0.962; C -2.624 -0.970 0.703; O -1.441 -1.320 0.402; C -3.111 0.345 0.806; C -2.376 1.525 0.591; C -3.062 2.861 0.753; O -1.152 1.608 0.266; H -4.568 -1.795 1.249; H -3.625 -2.742 0.052; H -3.140 -2.758 1.757; H -4.159 0.462 1.078; H -2.552 3.428 1.547; H -2.955 3.434 -0.180; H -4.126 2.760 1.003; C 3.011 2.623 -1.477; C 1.820 1.695 -1.461; O 1.534 1.237 -0.312; C 1.146 1.423 -2.666; C 0.023 0.591 -2.823; C -0.571 0.406 -4.200; O -0.577 -0.054 -1.909; H 3.254 2.979 -2.486; H 3.880 2.099 -1.051; H 2.798 3.485 -0.826; H 1.532 1.903 -3.564; H -0.052 0.998 -4.965; H -0.522 -0.661 -4.467; H -1.634 0.689 -4.173", "run_times": ["ωB97X-D3(BJ) relaxations of a neutral species, with its vibrations, and its single points in four functionals and with spin–orbit coupling, and its ions at that structure, its Hartree–Fock orbitals and its dipole in small fields, in PySCF (43 atoms): 7,238 s on 32 vCPUs (AMD EPYC).", "ωB97X-D3(BJ) single points of a neutral and its cation, with the neutral's Hartree–Fock orbitals and G0W0 levels, in PySCF (43 atoms): 4,466 s on 60 vCPUs (AMD EPYC)."]}